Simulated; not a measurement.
{"material": "amorphous SiO₂/largely crystalline HfO₂ with an oxide layer of 50% Sc and 50% W", "family": "dipole layers between amorphous silica and largely crystalline hafnia", "design": {"dopant": "W", "codopant": "Sc", "share": 50}, "added_cations_1e14_per_cm2": {"Sc": 3.63, "W": 3.63}, "method": "Learned potentials made this structure. NEP89 quenched the two films, and PET-MAD relaxed them, and then, with every mass set to 25 u, melted the middle of the stack at 5000 K, held it at 3200 K for 4.5 ps, cooled it to 1400 K in 9 ps and then to 100 K, and relaxed it. r²SCAN at 500 eV (PAW, Γ point, dipole correction) then relaxed it for up to 12 steps, towards 0.12 eV/Å. Atoms tagged 0 stayed where the potentials put them, and those tagged 2 moved as one body. The undoped stacks' and crystalline oxides' values were calculated beforehand in the DFT code, with the same PAW files. A threshold shift is the vacuum step of a blank, which is the same stack with a layer of HfO₂, less this stack's.", "check_against_measurements": "This method missed its check: for six elements, differences between mean shifts were 0.32 V off, where 0.25 was allowed and predicting no change gives 0.44. That supports a large change's direction, and not its size. The other quantities are unchecked. Measured with Sc alone, in other stacks: −0.05 V for a whole film of its oxide, with fixed charge taken out (Adachi et al., ECS Transactions 11(4), 157, 2007). No measured shift was compared for W.", "limits": "There is no silicon channel, gate metal or fixed charge, and the layer was put at the interface by hand. The potentials have no explicit long-range electrostatics. PET-MAD's energies favour large dipoles more than r²SCAN's do, so it probably exaggerates differences between layers. The slab's free faces can set its gap. The melt's height is fixed by an assumed volume for each oxide, which the added thickness mostly repeats.", "note": "This is one small glass. Its step scatters from glass to glass by 0.6 to 1.2 V, depending on the layer, so only the mean of many is a prediction. A state's shares are as the DFT code divides it among the atoms, and another division would give other shares.", "zero_of_the_shifts": "The blank only adds HfO₂ to HfO₂, which should shift nothing, yet its vacuum step lies 0.26 ± 0.05 V from that of the stack with no layer, for an unknown cause. So the zero of these shifts is unsure by about that much, and those from the blank were mostly more negative than the measured ones. This layer's mean shift is negative from the blank and positive from the stack with no layer, so the calculation doesn't show which way it moves a threshold.", "threshold_shift_of_all_cells_V": {"mean": -0.121, "standard_error": 0.074, "cells": 128, "mean_from_the_stack_with_no_layer": 0.144}, "r2SCAN": {"vacuum_step_hafnia_less_silica_eV": -0.35, "slab_gap_eV": 3.02, "highest_filled_state_shares": {"O": 0.95, "Si": 0.0, "Hf": 0.05, "Sc": 0.0, "W": 0.0}, "lowest_empty_state_shares": {"O": 0.38, "Si": 0.0, "Hf": 0.05, "Sc": 0.04, "W": 0.53}, "threshold_shift_V": -1.001, "largest_force_left_eV_per_angstrom": 0.104, "dopants": {"Sc": {"effective_coordination_number": 4.88, "oxygen_bond_angstrom": 2.065, "share_of_its_oxygens_on_Si": 0.11, "share_of_its_oxygens_on_Hf": 0.72}, "W": {"effective_coordination_number": 3.97, "oxygen_bond_angstrom": 1.789, "share_of_its_oxygens_on_Si": 0.0, "share_of_its_oxygens_on_Hf": 0.75}}, "Si_O_Si_bridges": 47, "oxygens_on_one_Si": 2, "O_O_bonds": 0}, "structure_from_the_learned_potentials": {"cell_angstrom": [10.5, 10.5, 30.0], "elements": "O O O O Si O O Si O Si O Si O O O O O Si Si O O Si Si Si O Si O O O Si O O O Si Si O O O Si O Si O O Si O Si O O Si O O O O O Si O O O O O O Si O Si Si O O O Si O O Si O O Hf O O O O O Hf O Hf Hf O O O Hf Hf O Hf Hf O O Hf Hf O O O O O O O O O Hf O O Hf Hf O O O O O O O Hf O O O Hf Hf Hf O Hf Hf O O O Hf O O O Hf O O O Hf O Hf O Hf O O O O Sc O O O O W O Sc O W O O O O Sc O O Sc O W O O W", "tags": "11101010110011101010101001111111010100000111000000000001100111001111000111221212221211212222211111112212122121221211212111211122221221122111212211111111111111111111111111", "positions_angstrom": [[2.679, 5.966, 11.829], [7.655, 8.045, 10.129], [9.796, 2.209, 12.297], [5.884, 2.443, 5.76], [0.7, 1.635, 11.744], [0.564, 1.267, 5.675], [7.064, 1.942, 12.367], [8.22, 1.629, 8.56], [8.917, 5.922, 9.436], [3.764, 5.417, 10.713], [4.979, 0.571, 7.526], [3.121, 4.092, 7.943], [7.087, 7.979, 13.149], [0.486, 9.281, 10.002], [0.824, 7.83, 12.174], [8.508, 2.124, 5.521], [9.095, 9.234, 11.923], [9.2, 8.319, 6.138], [1.537, 8.314, 9.242], [8.0, 7.351, 5.532], [5.7, 0.983, 10.096], [5.835, 0.018, 8.779], [7.997, 8.028, 11.781], [1.862, 1.843, 9.038], [3.276, 1.653, 5.892], [4.394, 7.863, 9.291], [8.414, 1.863, 10.117], [3.18, 4.947, 9.303], [0.182, 5.191, 11.408], [1.189, 6.461, 11.369], [8.241, 4.119, 11.33], [1.247, 6.821, 9.793], [7.012, 6.582, 7.809], [9.117, 5.417, 10.966], [3.934, 6.487, 6.43], [3.052, 8.666, 9.727], [9.583, 1.3, 7.757], [5.411, 6.386, 5.736], [4.66, 1.943, 6.71], [0.157, 7.94, 5.488], [6.974, 6.236, 6.207], [0.843, 0.083, 12.229], [3.176, 2.012, 10.001], [8.393, 2.543, 11.57], [1.915, 0.639, 7.946], [9.534, 1.0, 6.154], [1.792, 3.168, 8.075], [2.84, 7.321, 5.571], [8.152, 7.243, 8.769], [7.395, 0.229, 8.372], [2.162, 9.77, 5.685], [4.149, 7.168, 7.872], [7.429, 4.682, 5.889], [3.195, 5.057, 6.655], [1.643, 8.293, 6.068], [4.482, 1.667, 12.324], [4.752, 6.677, 10.388], [9.048, 9.944, 5.886], [7.467, 2.858, 7.802], [8.683, 6.587, 11.952], [4.219, 4.047, 11.469], [5.824, 0.968, 11.71], [4.41, 3.12, 7.799], [1.981, 0.748, 6.3], [3.445, 2.585, 11.506], [0.664, 1.71, 10.11], [5.51, 8.989, 9.09], [1.986, 2.518, 12.24], [7.337, 3.072, 6.194], [9.196, 7.953, 7.74], [1.437, 8.235, 7.665], [0.18, 9.236, 11.612], [8.925, 0.825, 19.51], [10.434, 5.888, 19.89], [2.213, 0.4, 24.084], [0.461, 6.799, 24.508], [6.075, 5.651, 13.936], [2.217, 9.647, 22.5], [8.41, 3.45, 14.756], [5.714, 9.654, 22.496], [9.212, 0.401, 24.082], [5.714, 7.127, 22.697], [8.926, 4.549, 20.462], [5.713, 0.404, 24.08], [7.375, 5.667, 20.226], [0.583, 3.864, 16.335], [5.713, 1.877, 22.69], [6.808, 2.253, 14.946], [7.464, 8.241, 22.98], [7.464, 4.358, 24.453], [5.713, 5.653, 24.085], [0.465, 2.986, 22.982], [3.965, 4.358, 24.456], [9.99, 1.718, 17.111], [5.604, 9.523, 20.327], [8.945, 3.931, 16.559], [3.955, 8.375, 20.834], [6.226, 0.479, 18.999], [7.171, 5.371, 16.464], [4.352, 0.91, 17.376], [0.463, 4.356, 24.453], [9.214, 7.122, 22.687], [0.2, 3.158, 20.773], [7.466, 6.801, 24.507], [7.499, 8.842, 20.761], [7.464, 2.991, 22.979], [2.213, 7.119, 22.694], [6.555, 8.153, 15.704], [3.962, 8.239, 22.984], [0.159, 1.934, 19.279], [7.464, 9.609, 24.455], [0.462, 9.606, 24.45], [7.422, 3.103, 20.801], [2.214, 1.87, 22.692], [6.057, 0.35, 15.159], [3.915, 0.41, 20.308], [3.961, 6.799, 24.512], [3.871, 7.415, 17.795], [9.215, 1.872, 22.692], [8.063, 9.985, 17.056], [9.08, 3.496, 18.676], [2.275, 9.6, 20.432], [3.963, 2.99, 22.982], [2.617, 10.456, 16.932], [4.072, 3.211, 20.751], [3.953, 2.059, 19.155], [2.213, 5.65, 24.085], [5.713, 4.405, 22.498], [3.963, 1.55, 24.508], [3.965, 9.608, 24.457], [9.397, 9.554, 20.381], [7.462, 1.551, 24.505], [9.211, 9.65, 22.497], [1.843, 6.728, 17.914], [5.302, 4.584, 17.075], [9.214, 4.399, 22.496], [0.463, 1.548, 24.511], [0.57, 8.402, 20.863], [5.871, 10.034, 17.064], [9.694, 5.896, 17.257], [9.213, 5.652, 24.079], [7.436, 2.445, 16.869], [0.464, 8.236, 22.979], [2.216, 4.398, 22.5], [4.291, 6.186, 16.196], [4.014, 9.096, 16.355], [4.75, 5.824, 18.723], [5.561, 9.113, 13.94], [8.969, 0.658, 14.713], [0.659, 0.347, 20.394], [2.268, 1.63, 15.548], [5.653, 3.306, 18.675], [0.116, 6.833, 18.418], [5.938, 9.998, 12.229], [7.409, 2.113, 18.979], [2.036, 1.555, 18.44], [7.21, 6.618, 14.962], [3.325, 3.681, 17.354], [8.9, 6.521, 14.714], [4.115, 7.838, 13.741], [2.685, 4.402, 14.577], [4.066, 6.036, 14.111], [5.422, 8.569, 18.494], [0.628, 9.829, 16.282], [5.668, 4.64, 20.373], [9.796, 8.432, 18.606], [9.52, 0.192, 16.281], [2.529, 9.129, 18.468], [5.308, 3.402, 15.41], [2.241, 3.372, 15.93]]}, "structure_after_r2SCAN": {"cell_angstrom": [10.5, 10.5, 30.0], "elements": "O O O O Si O O Si O Si O Si O O O O O Si Si O O Si Si Si O Si O O O Si O O O Si Si O O O Si O Si O O Si O Si O O Si O O O O O Si O O O O O O Si O Si Si O O O Si O O Si O O Hf O O O O O Hf O Hf Hf O O O Hf Hf O Hf Hf O O Hf Hf O O O O O O O O O Hf O O Hf Hf O O O O O O O Hf O O O Hf Hf Hf O Hf Hf O O O Hf O O O Hf O O O Hf O Hf O Hf O O O O Sc O O O O W O Sc O W O O O O Sc O O Sc O W O O W", "tags": "11101010110011101010101001111111010100000111000000000001100111001111000111221212221211212222211111112212122121221211212111211122221221122111212211111111111111111111111111", "positions_angstrom": [[2.666, 5.955, 11.773], [7.644, 8.075, 10.084], [9.81, 2.233, 12.264], [5.884, 2.443, 5.76], [0.706, 1.632, 11.732], [0.564, 1.267, 5.675], [7.056, 1.938, 12.298], [8.22, 1.629, 8.56], [8.913, 5.919, 9.419], [3.766, 5.411, 10.681], [4.979, 0.571, 7.526], [3.121, 4.092, 7.943], [7.038, 7.997, 13.039], [0.486, 9.29, 9.986], [0.825, 7.835, 12.151], [8.508, 2.124, 5.521], [9.096, 9.259, 11.886], [9.2, 8.319, 6.138], [1.528, 8.307, 9.24], [8.0, 7.351, 5.532], [5.692, 1.06, 10.028], [5.835, 0.018, 8.779], [7.987, 8.067, 11.726], [1.862, 1.843, 9.038], [3.276, 1.653, 5.892], [4.39, 7.858, 9.295], [8.428, 1.884, 10.107], [3.156, 4.953, 9.289], [0.172, 5.185, 11.401], [1.171, 6.46, 11.349], [8.225, 4.141, 11.319], [1.208, 6.816, 9.773], [7.012, 6.582, 7.809], [9.114, 5.43, 10.955], [3.934, 6.487, 6.43], [3.041, 8.638, 9.744], [9.583, 1.3, 7.757], [5.411, 6.386, 5.736], [4.66, 1.943, 6.71], [0.157, 7.94, 5.488], [6.974, 6.236, 6.207], [0.853, 0.084, 12.218], [3.179, 2.013, 9.99], [8.405, 2.57, 11.555], [1.915, 0.639, 7.946], [9.534, 1.0, 6.154], [1.792, 3.168, 8.075], [2.84, 7.321, 5.571], [8.152, 7.243, 8.769], [7.395, 0.229, 8.372], [2.162, 9.77, 5.685], [4.149, 7.168, 7.872], [7.429, 4.682, 5.889], [3.195, 5.057, 6.655], [1.643, 8.293, 6.068], [4.5, 1.657, 12.284], [4.77, 6.656, 10.362], [9.048, 9.944, 5.886], [7.467, 2.858, 7.802], [8.705, 6.64, 11.891], [4.222, 4.05, 11.45], [5.827, 0.965, 11.632], [4.41, 3.12, 7.799], [1.981, 0.748, 6.3], [3.448, 2.584, 11.494], [0.665, 1.703, 10.101], [5.489, 9.001, 9.1], [1.994, 2.511, 12.223], [7.337, 3.072, 6.194], [9.196, 7.953, 7.74], [1.437, 8.235, 7.665], [0.182, 9.242, 11.596], [8.86, 0.762, 19.156], [10.374, 5.834, 19.628], [2.149, 0.312, 23.726], [0.396, 6.71, 24.15], [6.074, 5.656, 13.689], [2.152, 9.558, 22.142], [8.318, 3.468, 14.454], [5.65, 9.566, 22.138], [9.148, 0.313, 23.724], [5.649, 7.039, 22.339], [8.866, 4.478, 20.124], [5.649, 0.315, 23.723], [7.318, 5.59, 19.855], [0.503, 3.838, 15.957], [5.649, 1.789, 22.333], [6.717, 2.254, 14.67], [7.4, 8.152, 22.622], [7.4, 4.27, 24.095], [5.649, 5.565, 23.727], [0.401, 2.898, 22.624], [3.9, 4.269, 24.099], [9.944, 1.692, 16.772], [5.525, 9.464, 19.997], [8.896, 3.908, 16.256], [3.885, 8.293, 20.468], [6.096, 0.495, 18.712], [7.102, 5.346, 16.243], [4.282, 0.88, 17.025], [0.399, 4.268, 24.096], [9.15, 7.034, 22.33], [0.137, 3.075, 20.429], [7.402, 6.712, 24.149], [7.429, 8.793, 20.4], [7.4, 2.902, 22.622], [2.149, 7.031, 22.336], [6.45, 8.136, 15.521], [3.898, 8.15, 22.626], [0.109, 1.861, 18.941], [7.4, 9.52, 24.097], [0.398, 9.518, 24.093], [7.364, 3.035, 20.457], [2.149, 1.781, 22.335], [5.994, 0.343, 14.876], [3.828, 0.329, 19.998], [3.897, 6.711, 24.154], [3.796, 7.395, 17.492], [9.15, 1.784, 22.335], [7.994, 9.992, 16.776], [9.032, 3.442, 18.341], [2.197, 9.514, 20.084], [3.899, 2.901, 22.624], [2.552, 10.432, 16.572], [4.032, 3.131, 20.411], [3.936, 1.96, 18.834], [2.149, 5.561, 23.728], [5.649, 4.317, 22.14], [3.899, 1.461, 24.15], [3.901, 9.519, 24.099], [9.323, 9.494, 20.017], [7.398, 1.462, 24.148], [9.147, 9.562, 22.139], [1.787, 6.686, 17.648], [5.212, 4.572, 16.803], [9.15, 4.311, 22.138], [0.399, 1.459, 24.154], [0.506, 8.313, 20.482], [5.818, 10.017, 16.765], [9.657, 5.834, 16.992], [9.149, 5.564, 23.722], [7.384, 2.408, 16.558], [0.4, 8.147, 22.621], [2.152, 4.31, 22.143], [4.232, 6.185, 15.902], [3.959, 9.088, 15.974], [4.664, 5.808, 18.423], [5.436, 9.085, 13.762], [8.871, 0.638, 14.405], [0.591, 0.264, 20.032], [2.216, 1.608, 15.202], [5.598, 3.277, 18.343], [0.064, 6.784, 18.158], [5.932, 9.97, 12.05], [7.36, 2.071, 18.647], [1.995, 1.496, 18.107], [7.156, 6.618, 14.774], [3.226, 3.677, 17.039], [8.852, 6.556, 14.55], [4.069, 7.774, 13.42], [2.649, 4.384, 14.267], [4.049, 5.981, 13.862], [5.352, 8.551, 18.159], [0.55, 9.79, 15.926], [5.602, 4.591, 20.049], [9.718, 8.381, 18.248], [9.452, 0.168, 15.96], [2.474, 9.107, 18.099], [5.226, 3.414, 15.124], [2.175, 3.349, 15.604]]}, "run_times": ["melt and quench of 2 cells with the learned potential PET-MAD, 64 runs (170 atoms): 4,254 to 5,451 s each on 4 vCPUs (AMD EPYC).", "r²SCAN relaxation, 128 runs (170 atoms): 150 to 1,060 s each on 16 vCPUs (AMD EPYC, Intel Xeon).", "HSE06 single point, 4 runs (170 atoms): 448 to 1,343 s each on 16 vCPUs (AMD EPYC, Intel Xeon)."]}